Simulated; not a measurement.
{"formula": "Mg3WN3", "space_group": "Cmcm", "property": "Seebeck coefficient against doping and temperature", "of": {"carriers": "holes"}, "method": {"name": "Boltzmann equation at a constant relaxation time, on HSE06's bands with spin–orbit coupling, as our own script fitted them to its levels and r²SCAN's", "program": "The DFT code and BoltzTraP2 26.3.1", "known_error": "In our tests on five undoped semimetals at 300 K, it had the wrong sign in two, and missed the measured coefficients by 8 to 79 μV/K, while it gave another, Fe₂VAl, a false gap of about 1 eV. In later tests with the DFT code on ScAs and WSi₂, whose bands overlap by over 1 eV, it had the right signs, and missed their small coefficients by up to 7 μV/K. Our only test on a doped crystal whose bands overlap by over 0.1 eV in r²SCAN was Cu₃SbSe₄, which is really a semiconductor, and there it missed measured coefficients by up to 370 μV/K."}, "notes": ["BoltzTraP2 interpolated the bands from 631 k-points that symmetry leaves distinct, and misses further points near the edges by about 13 meV.", "Each mass is that of one parabolic band with as many holes and the same conductivity or Seebeck coefficient. Those are of the holes alone, and count the undoped crystal's own among them. The Seebeck mass is null where no such band was found.", "While one sign of carrier conducts, the coefficient depends on how the relaxation time changes with energy, and not on its length. The second set of values has scattering in proportion to the density of states, which in doped crystals missed measurements by more, nearly always falling short, and sometimes had the wrong sign. Among undoped semimetals it had the measured sign in CoSi, NbP, NbAs, TaAs and ScAs, but on r²SCAN's bands not in Fe₂VAl.", "Doping only moves the Fermi level in the static crystal's bands, which is crude at 10²¹ per cm³. Phonon drag and polarons are left out, and whether the crystal can be so doped or so heated isn't calculated."], "caution": "Some of these results are doubtful; see the notes after them.", "structure": {"cell": {"a": 8.422, "b": 8.61, "c": 4.433}, "sites": [["Mg", "4c", 0, 0.1101, 0.25], ["Mg", "8g", 0.2496, 0.3731, 0.25], ["W", "4c", 0, 0.6295, 0.25], ["N", "4c", 0, 0.8576, 0.25], ["N", "8g", 0.2314, 0.6203, 0.25]], "relaxed_in": "r²SCAN", "starting_structure": "a guess, made by putting other elements into a known structure and scaling its cell"}, "values": {"seebeck_coefficient_microvolt_per_K": null}, "ground_state": {"method": "r²SCAN", "program": "dft", "energy_above_hull_meV_per_atom": 189, "magnetic_order": "none"}, "notes_on_the_results": {"notes": ["The interpolation misses further points near the edges by about 13 meV, which is more than our check allows. So the figures are only a guide, and aren't counted as this crystal's values.", "The bands are r²SCAN's, corrected by a fit to HSE06's own levels at 42 k-points. Near the edges the fit misses a point that is left out of it by about 4 meV, on average.", "The bands have an overlap of 0.40 eV, against an overlap of 0.35 eV in r²SCAN with spin–orbit coupling. A narrow gap or an overlap can change much with the method, and these results with it. HSE06 was made self-consistent on a thin k-mesh, which can widen a narrow gap by about 0.05 eV.", "Within 0.3 eV of their top, the valence bands have maxima at the zone-boundary point k = (0, 1, 0.5) (one valley). Here k is in the reciprocal axes of the conventional cell. Valleys with a barrier of under 15 meV between them count as one.", "If the real crystal has a gap, even HSE06 may leave it too narrow or closed, since the structure was relaxed without one, which can move the bonds that set it.", "The undoped crystal's own electrons and holes change the coefficient by 10 μV/K or more up to 10²⁰ per cm³ at 300 K, up to 10²⁰ at 600 K and up to 10²⁰ at 900 K, and the second set's often at heavier doping and lower temperature too. Those values, of which some even have their sign reversed, hang on the overlap, and on giving electrons and holes the same relaxation time.", "The undoped values hang on the overlap, and the coefficient above all on the assumption that electrons and holes have the same relaxation time.", "The values without an axis are for grains of all orientations side by side. It can conduct under 5% as well along a and along b as it does at best, so the coefficient there is of little use, and a few carriers of the other sign can set it.", "The highest power factor is sought among the dopings of 10¹⁷ to 10²¹ per cm³ that give the coefficient the carriers' own sign, and leave the Fermi level within 0.5 eV of the overlap. At 300, 600 and 900 K its coefficient is under 100 μV/K in size, so the carriers' own conduction of heat would leave a poor thermoelectric.", "The remaining notes are on the crystal's structure and ground state.", "The crystal's relaxation moved far from the starting structure.", "The ground state's bands, in r²SCAN, touch or overlap only slightly, and that functional can close a real gap."]}, "run_times": {"this_property": ["r²SCAN+SOC single point with band energies, 10 runs (14 atoms, 300 k-points): from 17 s (bands at 12 k-points) to 35 s (bands at 84 k-points) on 16 vCPUs (AMD EPYC), summing to 4.4 min.", "Gaussian-process model of a hybrid's correction to the bands, 3 runs: 1 to 2 s each on 4 vCPUs (AMD EPYC), summing to 5 s.", "HSE06+SOC single point with band energies, 2 runs (14 atoms, 36 k-points, light settings): 75 s (bands at 12 k-points) and 82 s (bands at 18 k-points) on 16 vCPUs (AMD EPYC).", "BoltzTraP2, band interpolation and Boltzmann transport (14 atoms, 6 bands, 631 irreducible k-points): 17 s on 4 vCPUs (AMD EPYC).", "BoltzTraP2, band interpolation and search for valleys (14 atoms, 6 bands, 631 irreducible k-points): 24 s on 4 vCPUs (AMD EPYC).", "Together these used 1.9 vCPU-hours."]}}